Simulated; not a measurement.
{"formula": "Ti5VAu2", "space_group": "P-4m2", "property": "electric field gradients and quadrupole couplings", "method": {"name": "r²SCAN", "program": "dft", "known_error": "These runs use the DFT code's usual PAW data, as the ground state did."}, "notes": ["The gradients are for atoms at rest. Vzz is the tensor's principal value of largest size. A coupling is the size of eQVzz/h, for the isotope's tabulated quadrupole moment Q (Stone, IAEA, INDC(NDS)-0833, 2021). A site's number counts its element's sites in the structure's order.", "Spin–orbit coupling is left out, which can move the gradients at and beside Au. In our tests it moved some heavy elements' by next to nothing, and Bi's in Bi₂Se₃ by over half.", "The remaining notes are on the crystal's structure and ground state.", "r²SCAN can give a metal moments that are too large, or that the real one lacks, and can choose the wrong order."], "caution": "Some of these results are doubtful; see the notes after them.", "structure": {"cell": {"a": 5.044, "c": 5.088}, "sites": [["Ti", "1a", 0, 0, 0], ["Ti", "4k", 0.2473, 0.5, 0.258], ["V", "1d", 0, 0, 0.5], ["Au", "2g", 0, 0.5, 0.7579]], "relaxed_in": "r²SCAN", "starting_structure": "a calculated one from the Open Quantum Materials Database"}, "values": {"sites": {"Ti1": {"Vzz_1e21_V_per_m2": 2.06, "asymmetry": 0.08, "isotope": "49Ti", "quadrupole_coupling_size_MHz": 12.3, "highest_NQR_line_MHz": 2.64}, "Ti2": {"Vzz_1e21_V_per_m2": 3.3, "asymmetry": 0.01, "isotope": "49Ti", "quadrupole_coupling_size_MHz": 19.7, "highest_NQR_line_MHz": 4.22}, "V": {"Vzz_1e21_V_per_m2": 3.25, "asymmetry": 0.04, "isotope": "51V", "quadrupole_coupling_size_MHz": 4.09, "highest_NQR_line_MHz": 0.877}, "Au": {"Vzz_1e21_V_per_m2": 3.79, "asymmetry": 0.33, "Vzz_axis": "at right angles to c", "isotope": "197Au", "quadrupole_coupling_size_MHz": 50.1, "highest_NQR_line_MHz": 25.5}}}, "ground_state": {"method": "r²SCAN", "program": "dft", "energy_above_hull_meV_per_atom": 0, "magnetic_order": "antiferromagnetic"}, "notes_on_the_results": {"notes": ["By Löwdin's projections in the DFT code, Au's d orbitals hold 9.45 electrons, and dxy + dx²−y² − (dxz + dyz)/2 − dz² is −0.01, with z along the axis of Vzz. These counts move charge from anions to cations, so they compare only between sites with like neighbours, and to about 0.03 electron. A positive imbalance makes Vzz more positive, but uneven p orbitals, which aren't counted, often outweigh it.", "The gradient at Au is less sure than the known error says. Those of linear gold(I) were 11 to 38% too small, and those of square-planar gold(III) up to 1.9 mm/s off, most of all where the measured one is near zero.", "At Ti1, Ti2 and V, a coarser mesh of k-points may change the gradient by up to a quarter, or by 0.04 × 10²¹ V/m² where it is small.", "The gradients are those of the magnetic state, whose order, uneven filling of the orbitals or slight distortion can give a site a gradient or an asymmetry that the structure's symmetry forbids. Where it makes a site's atoms differ, the largest is given. Vzz runs from +1.21 to +3.79 at Au and from +3.13 to +3.30 at Ti2. An NQR line leaves out the hyperfine field of that order, which would split it."]}, "run_times": {"this_property": ["r²SCAN single point with electric field gradients (16 atoms, 800 k-points, spin-polarised): 5.3 min on 16 vCPUs (Intel Xeon).", "r²SCAN single point with electric field gradients on a coarser k-mesh as a check (16 atoms, 350 k-points, spin-polarised): 2.8 min on 16 vCPUs (Intel Xeon).", "r²SCAN single point (16 atoms, 350 k-points, spin-polarised): 1.7 min on 16 vCPUs (AMD EPYC).", "Together these used 2.6 vCPU-hours."]}}